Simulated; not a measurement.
{"formula": "YTaO4", "space_group": "C2/c", "property": "electric field gradients and quadrupole couplings", "method": {"name": "r²SCAN", "program": "dft", "known_error": "In our tests on 74 crystals, 83 quadrupole couplings of various elements lay typically 10% from the measured ones, and within 25% four times in five, though small ones can be far off."}, "notes": ["The gradients are for atoms at rest. Vzz is the tensor's principal value of largest size. A coupling is the size of eQVzz/h, for the isotope's tabulated quadrupole moment Q (Stone, IAEA, INDC(NDS)-0833, 2021). A site's number counts its element's sites in the structure's order.", "Spin–orbit coupling is left out, which can move the gradients at and beside Ta. In our tests it moved some heavy elements' by next to nothing, and Bi's in Bi₂Se₃ by over half.", "The remaining notes are on the crystal's structure and ground state.", "In a wide-gap oxide of Ti, V, Nb, Ta, Mo or W, the gap in r²SCAN is typically 0 to 15% below the measured edge of absorption, by our tests."], "caution": "Some of these results are doubtful; see the notes after them.", "structure": {"cell": {"a": 6.991, "b": 10.968, "c": 5.06, "beta": 130.66}, "sites": [["Y", "4e", 0, 0.1315, 0.25], ["Ta", "4e", 0, 0.6019, 0.25], ["O", "8f", 0.1575, 0.2903, 0.6608], ["O", "8f", 0.2426, 0.4685, 0.2117]], "relaxed_in": "r²SCAN", "starting_structure": "a calculated one from the Materials Project"}, "values": {"sites": {"Y": {"Vzz_1e21_V_per_m2": -3.44, "asymmetry": 0.95}, "Ta": {"Vzz_1e21_V_per_m2": -26.0, "asymmetry": 0.21, "isotope": "181Ta", "quadrupole_coupling_size_MHz": 1990, "highest_NQR_line_MHz": 424}, "O1": {"Vzz_1e21_V_per_m2": -1.29, "asymmetry": 0.82, "Vzz_axis": "at 70° to its shortest bond (to Ta)", "isotope": "17O", "quadrupole_coupling_size_MHz": 0.796, "highest_NQR_line_MHz": 0.217}, "O2": {"Vzz_1e21_V_per_m2": -2.36, "asymmetry": 0.21, "Vzz_axis": "at 90° to its shortest bond (to Ta)", "isotope": "17O", "quadrupole_coupling_size_MHz": 1.46, "highest_NQR_line_MHz": 0.435}}}, "ground_state": {"method": "r²SCAN", "program": "dft", "energy_above_hull_meV_per_atom": 0, "magnetic_order": "none"}, "notes_on_the_results": {"notes": ["By Löwdin's projections, O1's p orbital along the axis of Vzz holds 1.68 electrons, and the two across it 1.63 each on average; O2's p orbital along the axis of Vzz holds 1.71 electrons, and the two across it 1.65 each on average. These counts move charge from anions to cations, so they compare only between sites with like neighbours, and to about 0.03 electron. So small an imbalance says little about the gradient.", "Where the asymmetry is near 1, Vzz's sign and axis say little."]}, "run_times": {"this_property": ["r²SCAN single point with electric field gradients (12 atoms, 288 k-points): 17 s on 4 vCPUs (AMD EPYC).", "r²SCAN single point (12 atoms, 288 k-points): 25 s on 4 vCPUs (Intel Xeon).", "Together these used 2.8 vCPU-minutes."]}}